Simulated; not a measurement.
{"formula": "LiBi3O4I2", "space_group": "Amm2", "property": "relaxed structure and formation energy", "method": {"name": "r²SCAN", "program": "dft", "known_error": "On oxides and halides in our tests, it missed measured formation enthalpies by 0.07 eV per atom and volumes by 1% on average. Its competing phases and elements may have used any of our builds. Put on one zero, their energies agreed within 0.13 meV per atom in nine of ten, but about one magnetic run in fifty ended in another state."}, "notes": ["A learned potential took the relaxation's first steps, and DFT finished it. No distortion of lower symmetry was looked for, except any that an order of spins or orbitals brings, so the crystal may be unstable against one.", "The values with spin–orbit coupling rest on a further run, with no atom moved. All the others leave it out. In our tests on four compounds of Pb, formation energies lay 0.12 eV per atom below measured enthalpies on average without the coupling, and 0.03 below with it.", "The hull is built from a list of measured and predicted phases of these elements, in the same method. Most of those were relaxed by a learned potential and then loosely by DFT, which in a few left the potential's cell as it was.", "Without spin–orbit coupling, which lowers free atoms of Tl, Pb, Bi and Po, the cohesive energy is too high.", "A label such as Bi1 counts that element's sites, in the structure's order.", "The formation energy is relative to bcc Li, rhombohedral Bi, O₂ molecules and solid I₂.", "The relaxed crystal is itself among the listed phases, one from the Materials Project.", "With spin–orbit coupling a gap in r²SCAN is usually too narrow, so it needn't be nearer the real one than the gap without."], "caution": "Some of these results are doubtful; see the notes after them.", "values": {"formation_energy_eV_per_atom": -1.317, "energy_above_hull_meV_per_atom": 0, "cohesive_energy_eV_per_atom": 3.55, "band_gap_eV": 2.25, "gap_is_direct": false, "least_direct_gap_eV": 2.72, "density_g_per_cm3": 7.51, "volume_Å3_per_atom": 21.05, "magnetic_order": "none", "formation_energy_with_spin_orbit_eV_per_atom": -1.179, "band_gap_with_spin_orbit_eV": 1.53, "least_direct_gap_with_spin_orbit_eV": 1.8, "dimensions_of_bonding": 3, "is_polar": true, "nearest_neighbours_Å": {"Li–O": 2.1, "Bi–O": 2.25, "Bi–I": 3.51}, "neighbours": {"Li": "4 O at 2.10 Å [LiO₄, all to one side, with angles of 85, 86 and 147°]", "Bi1 and Bi3": "4 O at 2.26 to 2.27 Å, 2 Li at 3.26 to 3.28 Å, 4 I at 3.51 to 3.61 Å and 2 Bi at 3.58 to 3.59 Å", "Bi2": "4 O at 2.25 Å, 4 I (2 at 3.57 and 2 at 3.65 Å) and 4 Bi (2 at 3.58 and 2 at 3.59 Å)", "O": "1 Li at 2.10 Å and 3 Bi (1 at 2.25, 1 at 2.26 and 1 at 2.27 Å)", "I1": "6 Bi (2 at 3.51, 2 at 3.53 and 2 at 3.65 Å)", "I2": "6 Bi (2 at 3.57, 2 at 3.59 and 2 at 3.61 Å)"}, "lowest_mixture_of_other_formulas": [{"formula": "Bi4O5I2", "space_group": "P2_1", "share_of_atoms": 0.786, "formation_energy_eV_per_atom": -1.2, "structure_is_from": "the Materials Project"}, {"formula": "LiI", "space_group": "P6_3mc", "share_of_atoms": 0.114, "formation_energy_eV_per_atom": -1.39, "structure_is_from": "the Materials Project"}, {"formula": "Li3BiO3", "space_group": "P-1", "share_of_atoms": 0.1, "formation_energy_eV_per_atom": -1.79, "structure_is_from": "the Materials Project"}], "energy_above_that_mixture_meV_per_atom": -36}, "structure": {"cell": {"a": 5.593, "b": 5.601, "c": 13.442}, "sites": [["Li", "2a", 0, 0, 0], ["Bi", "2a", 0, 0, 0.3727], ["Bi", "2b", 0.5, 0, 0.5403], ["Bi", "2b", 0.5, 0, 0.8749], ["O", "8f", 0.2536, 0.2456, 0.456], ["I", "2a", 0, 0, 0.7148], ["I", "2b", 0.5, 0, 0.2056]], "relaxed_in": "r²SCAN", "before_relaxation": {"source": "a calculated one from the Materials Project", "space_group": "Amm2", "cell": {"a": 5.651, "b": 5.654, "c": 13.454}, "sites": [["Li", "2a", 0, 0, 0], ["Bi", "2a", 0, 0, 0.3722], ["Bi", "2b", 0.5, 0, 0.5412], ["Bi", "2b", 0.5, 0, 0.8747], ["O", "8f", 0.2529, 0.2464, 0.4567], ["I", "2a", 0, 0, 0.7137], ["I", "2b", 0.5, 0, 0.2063]]}}, "notes_on_the_results": {"notes": ["Through its 4 O, Li shares edges with 4 Bi, and corners with 4 Bi. Through its 4 O and 4 I, Bi1 shares faces with 4 Bi, edges with 2 Li and 6 Bi, and corners with 4 Bi. Through its 4 O and 4 I, Bi2 shares a face with 1 Bi, edges with 8 Bi, and corners with 4 Li and 8 Bi. Through its 4 O and 4 I, Bi3 shares faces with 5 Bi, edges with 2 Li and 2 Bi, and corners with 8 Bi.", "The competing phase LiI in space group P6_3mc has its ions in tetrahedra, and isn't the usual form, which is rock salt.", "Another structure of this formula, one from the Materials Project in space group Cmcm, lies 1 meV per atom below the crystal, which counts as a tie, and has nearly the same volume.", "No moments survive from a start with parallel spins.", "The band gap is indirect, from the zone-boundary point k = (0.5, 0.5, 0.5) to the zone-boundary point k = (0, 0, 1). The least direct gap lies at the zone-boundary point k = (0, 0, 1). Here k is in the reciprocal axes of the conventional cell.", "Without spin–orbit coupling, a wide gap in r²SCAN of an oxide of Bi is typically within about 10% of the measured edge of absorption."]}, "run_times": {"relaxation_and_ground_state": ["The learned potential PET-MAD, first guess at the structure, which DFT may not use (10 atoms): 13 s on 4 vCPUs (AMD EPYC).", "r²SCAN single point, 2 runs (10 atoms): 4 s (36 k-points) and 11 s (48 k-points, spin-polarised) on 4 vCPUs (AMD EPYC).", "r²SCAN relaxation (10 atoms, 48 k-points, 7 steps): 21 s on 4 vCPUs (AMD EPYC).", "r²SCAN relaxation (10 atoms, 200 k-points, 2 steps): 12 s on 16 vCPUs (AMD EPYC).", "r²SCAN single point with band energies, 2 runs (10 atoms, 48 k-points): 7 s (bands at 11 k-points) and 22 s (bands at 59 k-points) on 4 vCPUs (AMD EPYC).", "r²SCAN+SOC single point with band energies, 2 runs (10 atoms, 36 k-points): 8 s (bands at 10 k-points) and 11 s (with a search for the band edges over many further k-points) on 16 vCPUs (AMD EPYC).", "Together these used 13 vCPU-minutes."]}}